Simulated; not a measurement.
{"formula": "SiC", "space_group": "P3m1", "property": "point defect", "of": {"defect": "N on C's site", "site": ["C", "1a", 0, 0, 0.6752]}, "method": {"name": "HSE06 supercell at one k-point, with the atoms held where r²SCAN left them after a search in PBEsol, and corrected for its size", "program": "VASP 6.6.1, with our DFT code for the band gap and the permittivities, and pydefect 0.10.1 for the correction", "known_error": "Twenty donors' levels were 0.13 eV from measured ones on average, but the eight deeper than 0.1 eV were 0.3 off and the worst 1.2."}, "notes": ["Only the nearest neighbours are listed, so longer bonds may be left out.", "The remaining notes are on the crystal's structure and ground state.", "The gap in r²SCAN is typically 20 to 30% too narrow, by our tests."], "caution": "Some of these results are doubtful; see the notes after them.", "values": {"host_band_gap_eV": 2.9, "stable_charges": [1, 0], "transition_levels": [{"charges": "+1/0", "above_valence_band_eV": 2.84, "below_conduction_band_eV": 0.07, "kind": "shallow donor"}]}, "measured": ["Measured on SiC (6H, P63mc): defect level below the conduction band 125 meV (for N, donor).", "Measured on SiC (6H, P63mc): defect level below the conduction band 125 meV (for N, donor, deeper sites, Hall effect).", "Measured on SiC (6H, P63mc): defect level below the conduction band 140 meV (for N, donor, cubic C site).", "Measured on SiC (4H, P63mc): defect level below the conduction band 126 meV, or 0.126 eV (for N, 298 K, donor, cubic site).", "Measured on SiC (6H, P63mc): defect level below the conduction band 81 meV (for N, donor, h site)."], "structure": {"cell": {"a": 3.078, "c": 25.182}, "sites": [["Si", "1a", 0, 0, 0], ["Si", "1a", 0, 0, 0.2001], ["Si", "1a", 0, 0, 0.4001], ["Si", "1a", 0, 0, 0.6002], ["Si", "1b", "1/3", "2/3", 0.1001], ["Si", "1b", "1/3", "2/3", 0.5002], ["Si", "1b", "1/3", "2/3", 0.8001], ["Si", "1c", "2/3", "1/3", 0.3001], ["Si", "1c", "2/3", "1/3", 0.7], ["Si", "1c", "2/3", "1/3", 0.9001], ["C", "1a", 0, 0, 0.075], ["C", "1a", 0, 0, 0.275], ["C", "1a", 0, 0, 0.4751], ["C", "1a", 0, 0, 0.6752], ["C", "1b", "1/3", "2/3", 0.1753], ["C", "1b", "1/3", "2/3", 0.5754], ["C", "1b", "1/3", "2/3", 0.8753], ["C", "1c", "2/3", "1/3", 0.3753], ["C", "1c", "2/3", "1/3", 0.775], ["C", "1c", "2/3", "1/3", 0.9751]], "relaxed_in": "r²SCAN", "starting_structure": "a measured one from the Crystallography Open Database"}, "ground_state": {"method": "r²SCAN", "program": "our DFT code", "energy_above_hull_meV_per_atom": 0, "magnetic_order": "none"}, "notes_on_the_results": {"notes": ["Charges from +1 to −1 were calculated, in a supercell of 180 atoms whose images lie 9.2 Å apart. There, at one mean-value k-point, away from Γ, VASP relaxed twelve defect structures with PBEsol, and then, with r²SCAN, the best at each charge that the defect held. A relaxation stops, often at its first step in the second functional, once it is predicted to gain under 4 meV more in the first or 8 meV in the second, and that gain is counted. One that runs out of steps may have up to 50 meV left. The size correction (after Kumagai and Oba) uses a static permittivity of 9.8 to 10.3 by axis. Of three sites it is on the one that is lowest at a charge of +1, by 0.03 and 0.04 eV in PBEsol. Its other charges were started only there, and on another site its levels may differ. Of the ten sites that C has, only three were calculated.", "VASP then ran HSE06 on three of the defect's structures and on the perfect cell, with the atoms held. Those are the states that were stable in r²SCAN or might become so, and the hybrid hasn't tested any other charge. The valence-band top is the perfect cell's highest level, moved by r²SCAN's step from its k-point to the true top, and the gap of 2.9 eV is HSE06's by our DFT code.", "As the Fermi level rises through the gap, the defect's charge goes from +1 to 0. (+1/0) is shallow: no deeper state of its electron was found, and a hydrogen-like model with a calculated band mass of 0.47 free-electron masses binds it by roughly 0.065 eV. No negative state was found to be stable in the gap (though the crossing (+1/−1) lies only 0.18 eV inside the conduction band).", "Counting from the valence-band top, the study from r²SCAN's energies, in the same gap, has (+1/0) shallow, about 0.065 eV from the conduction-band bottom by a hydrogen-like model.", "At a charge of +1, it has 4 Si at 1.91 Å, where C had 4 Si at 1.89 Å.", "At a charge of −1 the extra electrons spread widely from each of the search's usual starting structures that settled in PBEsol, whose conduction band lies too low. So four distorted starting structures were relaxed again at a k-point where that band lies 0.38 eV higher. The lowest structure that kept those electrons localised wasn't the best at that charge back at the usual k-point. A DX centre isn't ruled out.", "A shallow level's depth isn't the hybrid's own, since the model takes its mass and permittivity from the study in r²SCAN. HSE06 often makes so wide a gap too narrow, by a few tenths of an eV or, in the widest, by over 2 eV, so levels may lie further from one edge or both than is given, and one just inside the true gap may be missed.", "The remaining notes are on the crystal's structure and ground state.", "Another structure of this formula is level with the crystal within the error of its estimate. The estimate rests on a stored DFT result in VASP's r²SCAN, shifted by a fit to the scale of our DFT code's r²SCAN. Only the shift depends on a structure that a learned potential relaxed."]}, "run_times": {"this_property": ["Our DFT code, r²SCAN single point (20 atoms, 64 k-points): 9 s on 4 vCPUs (AMD EPYC 7R13).", "Our DFT code, HSE06 single point (20 atoms, 64 k-points): 28 s on 16 vCPUs (AMD EPYC).", "Our DFT code, r²SCAN single point with band energies (20 atoms, 144 k-points, bands at 4 k-points): 10 s on 4 vCPUs (Intel Xeon 6975P-C).", "Our DFT code, r²SCAN DFPT Γ-point phonons, permittivity and Born charges with their ground state (20 atoms, 64 k-points, further k-points of its own for the field's response): 5 s on one H100 GPU.", "pydefect, finite-size charge corrections, 16 runs: 3 to 5 s each on 4 vCPUs, summing to 59 s.", "Its runs, timed or not, include those on the perfect crystal, and the semilocal search for the defect's structures."]}}